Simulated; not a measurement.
{"formula": "ZrNbO4", "space_group": "C2/m", "property": "spin–orbit splittings at the band edges", "method": {"name": "r²SCAN with spin–orbit coupling", "program": "dft", "known_error": "In our tests on 11 semiconductors with no atom heavier than tellurium, r²SCAN's split-off energies were typically 5% under the measured ones (in Carrier and Wei, arXiv:cond-mat/0403409), while its gaps are usually too narrow, and its spin splittings have had only one test against measurement (Sakano et al., arXiv:1205.3005)."}, "notes": ["The bands, and so the gap, were made self-consistent with spin–orbit coupling, with no atom moved.", "The crystal has an inversion, which with time reversal keeps every level twofold, so no band's spins are split.", "Coordinates of k are in the reciprocal axes of the conventional cell."], "caution": "The crystal's structure or ground state is in some doubt; see the notes after the results.", "structure": {"cell": {"a": 13.451, "b": 3.884, "c": 6.87, "beta": 110.43}, "sites": [["Zr", "4i", 0.1924, 0, 0.2674], ["Nb", "4i", 0.0924, 0, 0.6643], ["O", "4i", 0.0561, 0, 0.334], ["O", "4i", 0.1416, 0, 0.9729], ["O", "4i", 0.2578, 0, 0.6501], ["O", "4i", 0.3732, 0, 0.3351]], "relaxed_in": "r²SCAN", "starting_structure": "a calculated one from the Open Quantum Materials Database"}, "values": {"r²SCAN_gap_without_the_coupling_eV": 0.3, "r²SCAN_gap_with_the_coupling_eV": 0.3, "valence_top_at": "near k = (1, 0.28, −0.5)", "conduction_bottom_at": "Γ", "valence_spin_splitting_meV": 0, "valence_spin_splitting_coefficient_α_eV_Å": 0, "conduction_spin_splitting_meV": 0, "conduction_spin_splitting_coefficient_α_eV_Å": 0}, "ground_state": {"method": "r²SCAN", "program": "dft", "energy_above_hull_meV_per_atom": 110, "magnetic_order": "none"}, "notes_on_the_results": {"notes": ["Without the coupling, neither edge is a threefold level that lies clear of the other bands, so no split-off energy is given.", "The remaining notes are on the crystal's structure and ground state.", "Another structure of this formula, one from the Materials Project in space group C2/c, lies 30 meV per atom below the crystal.", "In r²SCAN, a gap as narrow as this crystal's is often half the real one, or less."]}, "run_times": {"this_property": ["r²SCAN+SOC single point with band energies (12 atoms, 96 k-points, with a search for the band edges over many further k-points): 13 s on 16 vCPUs (AMD EPYC)."]}}